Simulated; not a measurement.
{"material": "amorphous Sr₀.₇Y₀.₃O₁.₁₅ on GaN", "family": "amorphous insulators on GaN and silicon carbide", "design": {"channel": "GaN", "host": "Sr", "guest": "Y", "share": 0.3, "nitrogen": 0}, "what": "one periodic stack of amorphous Sr₀.₇Y₀.₃O₁.₁₅ and GaN(0001), with two interfaces", "formula": "Ga120Sr33Y14H18N120O63", "method": "Quenched from the melt with the learned potential PET-MAD, and partly relaxed in r²SCAN with the channel's inner planes held. The barriers use this stack's line-up, HSE06 edges for the channel, and dielectric-dependent PBE0 edges for the vibrating glass. The channel is two mirrored halves, whose backs are capped with hydrogen and face each other across a gap.", "check_against_measurements": {"summary": "Barriers for holes were compared with 18 photoemission values from three groups, mostly of simple oxides on GaN. A change of insulator within one group's values was 0.63 eV off, against 1.03 eV for predicting no change, but among the metal oxides alone it was hardly better than predicting no change. Barriers for electrons failed the same check (1.6 eV off, no better than no change), and oxynitrides, the interface's own dipole and the other properties are unchecked.", "properties": {"barrier for holes": {"bar": "missed, with an error in a change of 0.63 eV, where 0.5 was allowed and predicting no change gives 1.03", "least_change_taken_as_resolved": "0.65 eV"}}, "failed": {"barrier for electrons": "an error in a change of 1.63 eV, against a bar of 0.50 and 1.60 for predicting no change"}}, "known_limit": "Against 12 measured cases on GaN and SiC, ten of this method's conduction edges were within about 0.8 eV, as often high as low. MgO's was about 3 eV too low, and that of an oxide of Al and Ti 1.5 eV too high. So a change in the barrier for electrons between insulators was no better than predicting none.", "caveats": ["By our own rule, a cell is partly crystallised if its cations' strongest Bragg peak is over half a perfect crystal's. Glassy ones have 0.15 to 0.4 of it, and some lie between.", "The hybrid's gaps of these glasses can miss those of real films by about 2 eV either way. Silica's is 9.9 eV against a measured 8.9 (Afanas'ev and Stesmans, 2000), and MgO's barriers on GaN are 2.3 eV for holes and 0.1 for electrons, against a measured 1.2 and 2.8 (Supardan and colleagues, 2019)."], "quench_ps": 13.8, "partly_crystallised": false, "strongest_bragg_peak_of_the_cations": 0.355, "barriers_ev": {"electrons": 1.263, "holes": 0.253}, "r2scan_gap_at_one_k_point_ev": 1.328, "largest_force_left_ev_angstrom": 0.105, "structure_from_learned_potential": {"lattice_angstrom": [[9.567, 5.524, 0.0], [-9.567, 5.524, 0.0], [0.0, 0.0, 49.65]], "sites_fractional": [["Ga", 0.9874, 0.4932, 0.568], ["Ga", 0.1767, 0.8309, 0.5675], ["Ga", 0.0005, 0.0006, 0.5574], ["Ga", 0.1699, 0.3474, 0.567], ["Ga", 0.3342, 0.6691, 0.5548], ["Ga", 0.3207, 0.161, 0.5682], ["Ga", 0.5096, 0.4977, 0.5684], ["Ga", 0.6509, 0.8247, 0.567], ["Ga", 0.5029, 0.017, 0.5676], ["Ga", 0.6658, 0.3336, 0.5589], ["Ga", 0.8367, 0.6811, 0.5682], ["Ga", 0.8429, 0.1668, 0.5669], ["N", 0.1583, 0.6575, 0.552], ["N", 0.3323, 0.0025, 0.553], ["N", 0.1636, 0.176, 0.5521], ["N", 0.3444, 0.5037, 0.5521], ["N", 0.4975, 0.8451, 0.5515], ["N", 0.4925, 0.3247, 0.5527], ["N", 0.6662, 0.6679, 0.553], ["N", 0.8257, 0.9912, 0.5526], ["N", 0.6771, 0.1708, 0.552], ["N", 0.8299, 0.5085, 0.5528], ["N", 0.0105, 0.8363, 0.5523], ["N", 0.0004, 0.3365, 0.5525], ["Ga", 0.1623, 0.6654, 0.5122], ["Ga", 0.3332, 0.0004, 0.5138], ["Ga", 0.1687, 0.1699, 0.5125], ["Ga", 0.3349, 0.4972, 0.5123], ["Ga", 0.503, 0.8381, 0.512], ["Ga", 0.4972, 0.3321, 0.5128], ["Ga", 0.6666, 0.6665, 0.5139], ["Ga", 0.8304, 0.999, 0.5126], ["Ga", 0.668, 0.1656, 0.5125], ["Ga", 0.8346, 0.5028, 0.5129], ["Ga", 0.0012, 0.8313, 0.5126], ["Ga", 0.0001, 0.334, 0.5135], ["N", 0.0, 0.5, 0.4999], ["N", 0.1667, 0.8333, 0.4999], ["N", 0.0, 0.0, 0.4999], ["N", 0.1667, 0.3333, 0.4999], ["N", 0.3333, 0.6667, 0.4999], ["N", 0.3333, 0.1667, 0.4999], ["N", 0.5, 0.5, 0.4999], ["N", 0.6667, 0.8333, 0.4999], ["N", 0.5, 0.0, 0.4999], ["N", 0.6667, 0.3333, 0.4999], ["N", 0.8333, 0.6667, 0.4999], ["N", 0.8333, 0.1667, 0.4999], ["Ga", 0.0, 0.5, 0.4605], ["Ga", 0.1667, 0.8333, 0.4605], ["Ga", 0.0, 0.0, 0.4605], ["Ga", 0.1667, 0.3333, 0.4605], ["Ga", 0.3333, 0.6667, 0.4605], ["Ga", 0.3333, 0.1667, 0.4605], ["Ga", 0.5, 0.5, 0.4605], ["Ga", 0.6667, 0.8333, 0.4605], ["Ga", 0.5, 0.0, 0.4605], ["Ga", 0.6667, 0.3333, 0.4605], ["Ga", 0.8333, 0.6667, 0.4605], ["Ga", 0.8333, 0.1667, 0.4605], ["N", 0.1667, 0.6667, 0.4476], ["N", 0.3333, 1.0, 0.4476], ["N", 0.1667, 0.1667, 0.4476], ["N", 0.3333, 0.5, 0.4476], ["N", 0.5, 0.8333, 0.4476], ["N", 0.5, 0.3333, 0.4476], ["N", 0.6667, 0.6667, 0.4476], ["N", 0.8333, 1.0, 0.4476], ["N", 0.6667, 0.1667, 0.4476], ["N", 0.8333, 0.5, 0.4476], ["N", 0.0, 0.8333, 0.4476], ["N", 1.0, 0.3333, 0.4476], ["Ga", 0.1667, 0.6667, 0.4082], ["Ga", 0.3333, 1.0, 0.4082], ["Ga", 0.1667, 0.1667, 0.4082], ["Ga", 0.3333, 0.5, 0.4082], ["Ga", 0.5, 0.8333, 0.4082], ["Ga", 0.5, 0.3333, 0.4082], ["Ga", 0.6667, 0.6667, 0.4082], ["Ga", 0.8333, 1.0, 0.4082], ["Ga", 0.6667, 0.1667, 0.4082], ["Ga", 0.8333, 0.5, 0.4082], ["Ga", 0.0, 0.8333, 0.4082], ["Ga", 1.0, 0.3333, 0.4082], ["N", 0.0, 0.5, 0.3953], ["N", 0.1667, 0.8333, 0.3953], ["N", 0.0, 0.0, 0.3953], ["N", 0.1667, 0.3333, 0.3953], ["N", 0.3333, 0.6667, 0.3953], ["N", 0.3333, 0.1667, 0.3953], ["N", 0.5, 0.5, 0.3953], ["N", 0.6667, 0.8333, 0.3953], ["N", 0.5, 0.0, 0.3953], ["N", 0.6667, 0.3333, 0.3953], ["N", 0.8333, 0.6667, 0.3953], ["N", 0.8333, 0.1667, 0.3953], ["Ga", 0.0, 0.5, 0.3559], ["Ga", 0.1667, 0.8333, 0.3559], ["Ga", 0.0, 0.0, 0.3559], ["Ga", 0.1667, 0.3333, 0.3559], ["Ga", 0.3333, 0.6667, 0.3559], ["Ga", 0.3333, 0.1667, 0.3559], ["Ga", 0.5, 0.5, 0.3559], ["Ga", 0.6667, 0.8333, 0.3559], ["Ga", 0.5, 0.0, 0.3559], ["Ga", 0.6667, 0.3333, 0.3559], ["Ga", 0.8333, 0.6667, 0.3559], ["Ga", 0.8333, 0.1667, 0.3559], ["N", 0.1667, 0.6667, 0.343], ["N", 0.3333, 1.0, 0.343], ["N", 0.1667, 0.1667, 0.343], ["N", 0.3333, 0.5, 0.343], ["N", 0.5, 0.8333, 0.343], ["N", 0.5, 0.3333, 0.343], ["N", 0.6667, 0.6667, 0.343], ["N", 0.8333, 1.0, 0.343], ["N", 0.6667, 0.1667, 0.343], ["N", 0.8333, 0.5, 0.343], ["N", 0.0, 0.8333, 0.343], ["N", 1.0, 0.3333, 0.343], ["H", 0.3333, 1.0, 0.3224], ["H", 0.1667, 0.1667, 0.3224], ["H", 0.3333, 0.5, 0.3224], ["H", 0.5, 0.8333, 0.3224], ["H", 0.6667, 0.6667, 0.3224], ["H", 0.6667, 0.1667, 0.3224], ["H", 0.8333, 0.5, 0.3224], ["H", 0.0, 0.8333, 0.3224], ["H", 1.0, 0.3333, 0.3224], ["Ga", 0.993, 0.4947, 0.9987], ["Ga", 0.1768, 0.8309, 0.999], ["Ga", 0.001, 0.9987, 0.0078], ["Ga", 0.1737, 0.3443, 0.9979], ["Ga", 0.3352, 0.667, 0.0072], ["Ga", 0.3255, 0.1596, 0.999], ["Ga", 0.5096, 0.4942, 0.9977], ["Ga", 0.6569, 0.8258, 0.9975], ["Ga", 0.5058, 0.0108, 0.9988], ["Ga", 0.6669, 0.3339, 0.0086], ["Ga", 0.8418, 0.6801, 0.9978], ["Ga", 0.8426, 0.1627, 0.9981], ["N", 0.1625, 0.6581, 0.0136], ["N", 0.3362, 0.0005, 0.013], ["N", 0.1655, 0.1729, 0.0131], ["N", 0.3453, 0.5031, 0.013], ["N", 0.4995, 0.8399, 0.0131], ["N", 0.4935, 0.3235, 0.0141], ["N", 0.6689, 0.6667, 0.0117], ["N", 0.8277, 0.99, 0.0131], ["N", 0.6784, 0.1702, 0.0133], ["N", 0.8325, 0.5073, 0.0131], ["N", 0.0123, 0.8362, 0.0139], ["N", 0.0027, 0.3333, 0.0121], ["Ga", 0.1646, 0.6657, 0.053], ["Ga", 0.3337, 0.0001, 0.0519], ["Ga", 0.1685, 0.1696, 0.0528], ["Ga", 0.3349, 0.4985, 0.0527], ["Ga", 0.5019, 0.836, 0.0528], ["Ga", 0.497, 0.3323, 0.0533], ["Ga", 0.667, 0.6667, 0.0512], ["Ga", 0.8305, 0.9986, 0.0527], ["Ga", 0.6682, 0.1648, 0.053], ["Ga", 0.8357, 0.5035, 0.0529], ["Ga", 0.0014, 0.8316, 0.0531], ["Ga", 0.0004, 0.3332, 0.0514], ["N", 0.0, 0.5, 0.0652], ["N", 0.1667, 0.8333, 0.0652], ["N", 0.0, 0.0, 0.0652], ["N", 0.1667, 0.3333, 0.0652], ["N", 0.3333, 0.6667, 0.0652], ["N", 0.3333, 0.1667, 0.0652], ["N", 0.5, 0.5, 0.0652], ["N", 0.6667, 0.8333, 0.0652], ["N", 0.5, 0.0, 0.0652], ["N", 0.6667, 0.3333, 0.0652], ["N", 0.8333, 0.6667, 0.0652], ["N", 0.8333, 0.1667, 0.0652], ["Ga", 0.0, 0.5, 0.1046], ["Ga", 0.1667, 0.8333, 0.1046], ["Ga", 0.0, 0.0, 0.1046], ["Ga", 0.1667, 0.3333, 0.1046], ["Ga", 0.3333, 0.6667, 0.1046], ["Ga", 0.3333, 0.1667, 0.1046], ["Ga", 0.5, 0.5, 0.1046], ["Ga", 0.6667, 0.8333, 0.1046], ["Ga", 0.5, 0.0, 0.1046], ["Ga", 0.6667, 0.3333, 0.1046], ["Ga", 0.8333, 0.6667, 0.1046], ["Ga", 0.8333, 0.1667, 0.1046], ["N", 0.1667, 0.6667, 0.1175], ["N", 0.3333, 1.0, 0.1175], ["N", 0.1667, 0.1667, 0.1175], ["N", 0.3333, 0.5, 0.1175], ["N", 0.5, 0.8333, 0.1175], ["N", 0.5, 0.3333, 0.1175], ["N", 0.6667, 0.6667, 0.1175], ["N", 0.8333, 1.0, 0.1175], ["N", 0.6667, 0.1667, 0.1175], ["N", 0.8333, 0.5, 0.1175], ["N", 0.0, 0.8333, 0.1175], ["N", 1.0, 0.3333, 0.1175], ["Ga", 0.1667, 0.6667, 0.1569], ["Ga", 0.3333, 1.0, 0.1569], ["Ga", 0.1667, 0.1667, 0.1569], ["Ga", 0.3333, 0.5, 0.1569], ["Ga", 0.5, 0.8333, 0.1569], ["Ga", 0.5, 0.3333, 0.1569], ["Ga", 0.6667, 0.6667, 0.1569], ["Ga", 0.8333, 1.0, 0.1569], ["Ga", 0.6667, 0.1667, 0.1569], ["Ga", 0.8333, 0.5, 0.1569], ["Ga", 0.0, 0.8333, 0.1569], ["Ga", 1.0, 0.3333, 0.1569], ["N", 0.0, 0.5, 0.1698], ["N", 0.1667, 0.8333, 0.1698], ["N", 0.0, 0.0, 0.1698], ["N", 0.1667, 0.3333, 0.1698], ["N", 0.3333, 0.6667, 0.1698], ["N", 0.3333, 0.1667, 0.1698], ["N", 0.5, 0.5, 0.1698], ["N", 0.6667, 0.8333, 0.1698], ["N", 0.5, 0.0, 0.1698], ["N", 0.6667, 0.3333, 0.1698], ["N", 0.8333, 0.6667, 0.1698], ["N", 0.8333, 0.1667, 0.1698], ["Ga", 0.0, 0.5, 0.2092], ["Ga", 0.1667, 0.8333, 0.2092], ["Ga", 0.0, 0.0, 0.2092], ["Ga", 0.1667, 0.3333, 0.2092], ["Ga", 0.3333, 0.6667, 0.2092], ["Ga", 0.3333, 0.1667, 0.2092], ["Ga", 0.5, 0.5, 0.2092], ["Ga", 0.6667, 0.8333, 0.2092], ["Ga", 0.5, 0.0, 0.2092], ["Ga", 0.6667, 0.3333, 0.2092], ["Ga", 0.8333, 0.6667, 0.2092], ["Ga", 0.8333, 0.1667, 0.2092], ["N", 0.1667, 0.6667, 0.2221], ["N", 0.3333, 1.0, 0.2221], ["N", 0.1667, 0.1667, 0.2221], ["N", 0.3333, 0.5, 0.2221], ["N", 0.5, 0.8333, 0.2221], ["N", 0.5, 0.3333, 0.2221], ["N", 0.6667, 0.6667, 0.2221], ["N", 0.8333, 1.0, 0.2221], ["N", 0.6667, 0.1667, 0.2221], ["N", 0.8333, 0.5, 0.2221], ["N", 0.0, 0.8333, 0.2221], ["N", 1.0, 0.3333, 0.2221], ["H", 0.3333, 1.0, 0.2427], ["H", 0.1667, 0.1667, 0.2427], ["H", 0.3333, 0.5, 0.2427], ["H", 0.5, 0.8333, 0.2427], ["H", 0.6667, 0.6667, 0.2427], ["H", 0.6667, 0.1667, 0.2427], ["H", 0.8333, 0.5, 0.2427], ["H", 0.0, 0.8333, 0.2427], ["H", 1.0, 0.3333, 0.2427], ["Y", 0.3326, 0.3234, 0.9359], ["Y", 0.6122, 0.9267, 0.8118], ["O", 0.8103, 0.2593, 0.6571], ["O", 0.1399, 0.5583, 0.6527], ["Sr", 0.9914, 0.9896, 0.9365], ["Y", 0.4976, 0.8834, 0.7514], ["O", 0.7758, 0.561, 0.6648], ["O", 0.695, 0.0141, 0.8534], ["Sr", 0.5731, 0.1069, 0.8793], ["Sr", 0.6647, 0.6795, 0.6328], ["Sr", 0.5531, 0.4608, 0.6909], ["O", 0.7062, 0.9651, 0.7724], ["Y", 0.9024, 0.8025, 0.8348], ["Sr", 0.4223, 0.5826, 0.8221], ["Sr", 0.3999, 0.0802, 0.6967], ["O", 0.17, 0.6823, 0.7074], ["O", 0.4642, 0.2536, 0.6621], ["O", 0.8672, 0.7449, 0.6027], ["Sr", 0.9994, 0.0097, 0.6256], ["O", 0.3949, 0.2236, 0.7877], ["O", 0.7848, 0.9091, 0.6553], ["O", 0.2135, 0.8068, 0.9641], ["O", 0.6599, 0.3273, 0.8509], ["O", 0.1341, 0.8953, 0.9151], ["Sr", 0.3202, 0.6552, 0.6175], ["O", 0.7425, 0.6644, 0.8692], ["O", 0.6722, 0.7688, 0.825], ["O", 0.8723, 0.0234, 0.7153], ["Y", 0.0168, 0.6741, 0.9362], ["O", 0.7675, 0.205, 0.9125], ["O", 0.5365, 0.0697, 0.9637], ["Y", 0.2598, 0.1522, 0.7526], ["Sr", 0.8701, 0.5967, 0.7721], ["O", 0.9307, 0.4621, 0.6033], ["O", 0.1215, 0.5918, 0.9102], ["O", 0.2158, 0.7996, 0.602], ["O", 0.0034, 0.2946, 0.8349], ["O", 0.0062, 0.009, 0.851], ["Y", 0.0031, 0.3365, 0.6305], ["Sr", 0.9118, 0.8392, 0.6877], ["Y", 0.6497, 0.8058, 0.8702], ["Sr", 0.8917, 0.9201, 0.7566], ["Sr", 0.6767, 0.3312, 0.9407], ["O", 0.4298, 0.703, 0.8607], ["O", 0.901, 0.7233, 0.7324], ["O", 0.9488, 0.4808, 0.9634], ["Sr", 0.3302, 0.3384, 0.6325], ["O", 0.1545, 0.0137, 0.7185], ["O", 0.213, 0.3968, 0.9627], ["Y", 0.3383, 0.9985, 0.937], ["Sr", 0.3266, 0.0043, 0.632], ["O", 0.7759, 0.3484, 0.7712], ["O", 0.6059, 0.0887, 0.7289], ["Sr", 0.0065, 0.6809, 0.6316], ["O", 0.1257, 0.2045, 0.9126], ["O", 0.9884, 0.8409, 0.7938], ["O", 0.4381, 0.5702, 0.6625], ["Sr", 0.6813, 0.6626, 0.933], ["Y", 0.343, 0.6896, 0.6821], ["Sr", 0.5316, 0.4361, 0.8774], ["Sr", 0.215, 0.8312, 0.802], ["O", 0.4399, 0.2129, 0.9128], ["O", 0.8887, 0.7513, 0.9637], ["O", 0.5722, 0.1067, 0.8021], ["O", 0.447, 0.522, 0.9142], ["O", 0.5339, 0.089, 0.6019], ["Y", 0.4614, 0.198, 0.8267], ["Sr", 0.2025, 0.5446, 0.7447], ["O", 0.8633, 0.1287, 0.963], ["O", 0.3539, 0.3091, 0.844], ["O", 0.5779, 0.7921, 0.6013], ["O", 0.037, 0.3636, 0.7179], ["Y", 0.1301, 0.8085, 0.7333], ["Sr", 0.869, 0.1971, 0.7483], ["O", 0.2546, 0.1317, 0.6026], ["O", 0.4138, 0.7655, 0.7931], ["O", 0.8067, 0.5427, 0.9181], ["Sr", 0.7114, 0.0359, 0.6869], ["O", 0.1033, 0.6637, 0.7669], ["Sr", 0.0897, 0.1968, 0.6974], ["O", 0.1951, 0.4143, 0.6016], ["Sr", 0.8728, 0.5274, 0.8736], ["O", 0.4315, 0.7138, 0.724], ["O", 0.0892, 0.1813, 0.7665], ["O", 0.3357, 0.9697, 0.7551], ["Sr", 0.3514, 0.6609, 0.9306], ["O", 0.0942, 0.2263, 0.651], ["Sr", 0.0106, 0.3427, 0.933], ["Sr", 0.6733, 0.3472, 0.6328], ["Y", 0.6705, 0.0023, 0.936], ["O", 0.0381, 0.7077, 0.8439], ["Sr", 0.9539, 0.4784, 0.6885], ["O", 0.3506, 0.0096, 0.8512], ["O", 0.5385, 0.4498, 0.9639], ["O", 0.2731, 0.1287, 0.9636], ["O", 0.7659, 0.9083, 0.9101], ["Sr", 0.808, 0.292, 0.8174], ["Sr", 0.2113, 0.0849, 0.8784], ["Sr", 0.9257, 0.1506, 0.8741], ["O", 0.452, 0.9012, 0.6653], ["Sr", 0.2501, 0.767, 0.8726], ["O", 0.0977, 0.9047, 0.6551], ["Sr", 0.6655, 0.0058, 0.6267], ["Sr", 0.125, 0.1926, 0.8159], ["O", 0.8806, 0.1488, 0.6021], ["Y", 0.5599, 0.2029, 0.7611], ["O", 0.4546, 0.9091, 0.914], ["O", 0.6014, 0.8039, 0.9623], ["O", 0.4535, 0.2782, 0.7294], ["O", 0.5385, 0.4697, 0.6034]]}, "structure_after_r2scan": {"lattice_angstrom": [[9.567, 5.524, 0.0], [-9.567, 5.524, 0.0], [0.0, 0.0, 49.65]], "sites_fractional": [["Ga", 0.9854, 0.4899, 0.5678], ["Ga", 0.1739, 0.8279, 0.5674], ["Ga", 0.0006, 0.0001, 0.5584], ["Ga", 0.1677, 0.3454, 0.567], ["Ga", 0.3334, 0.6684, 0.5565], ["Ga", 0.319, 0.1582, 0.5679], ["Ga", 0.5064, 0.4947, 0.5682], ["Ga", 0.6499, 0.8219, 0.5669], ["Ga", 0.5009, 0.0144, 0.5672], ["Ga", 0.6653, 0.3324, 0.5597], ["Ga", 0.8343, 0.6779, 0.5678], ["Ga", 0.8408, 0.1644, 0.5666], ["N", 0.1573, 0.6551, 0.5519], ["N", 0.3302, 0.9996, 0.5527], ["N", 0.1629, 0.1751, 0.5519], ["N", 0.3422, 0.5028, 0.5522], ["N", 0.4965, 0.8433, 0.5514], ["N", 0.4917, 0.3225, 0.5525], ["N", 0.6639, 0.6648, 0.5527], ["N", 0.8251, 0.989, 0.5525], ["N", 0.6754, 0.1694, 0.552], ["N", 0.829, 0.5066, 0.5526], ["N", 0.0087, 0.8351, 0.5524], ["N", 0.9985, 0.3338, 0.5522], ["Ga", 0.1627, 0.665, 0.5126], ["Ga", 0.333, 0.0001, 0.5139], ["Ga", 0.1683, 0.1698, 0.5127], ["Ga", 0.3348, 0.4978, 0.5127], ["Ga", 0.5022, 0.8374, 0.5123], ["Ga", 0.4973, 0.3318, 0.5131], ["Ga", 0.6663, 0.6661, 0.5139], ["Ga", 0.8304, 0.9985, 0.5129], ["Ga", 0.668, 0.1658, 0.5128], ["Ga", 0.8342, 0.5025, 0.5131], ["Ga", 0.0012, 0.8316, 0.5129], ["Ga", 1.0, 0.3337, 0.5136], ["N", 0.0, 0.5, 0.4999], ["N", 0.1667, 0.8333, 0.4999], ["N", 0.0, 0.0, 0.4999], ["N", 0.1667, 0.3333, 0.4999], ["N", 0.3333, 0.6667, 0.4999], ["N", 0.3333, 0.1667, 0.4999], ["N", 0.5, 0.5, 0.4999], ["N", 0.6667, 0.8333, 0.4999], ["N", 0.5, 0.0, 0.4999], ["N", 0.6667, 0.3333, 0.4999], ["N", 0.8333, 0.6667, 0.4999], ["N", 0.8333, 0.1667, 0.4999], ["Ga", 0.0, 0.5, 0.4605], ["Ga", 0.1667, 0.8333, 0.4605], ["Ga", 0.0, 0.0, 0.4605], ["Ga", 0.1667, 0.3333, 0.4605], ["Ga", 0.3333, 0.6667, 0.4605], ["Ga", 0.3333, 0.1667, 0.4605], ["Ga", 0.5, 0.5, 0.4605], ["Ga", 0.6667, 0.8333, 0.4605], ["Ga", 0.5, 0.0, 0.4605], ["Ga", 0.6667, 0.3333, 0.4605], ["Ga", 0.8333, 0.6667, 0.4605], ["Ga", 0.8333, 0.1667, 0.4605], ["N", 0.1667, 0.6667, 0.4476], ["N", 0.3333, 1.0, 0.4476], ["N", 0.1667, 0.1667, 0.4476], ["N", 0.3333, 0.5, 0.4476], ["N", 0.5, 0.8333, 0.4476], ["N", 0.5, 0.3333, 0.4476], ["N", 0.6667, 0.6667, 0.4476], ["N", 0.8333, 1.0, 0.4476], ["N", 0.6667, 0.1667, 0.4476], ["N", 0.8333, 0.5, 0.4476], ["N", 0.0, 0.8333, 0.4476], ["N", 1.0, 0.3333, 0.4476], ["Ga", 0.1667, 0.6667, 0.4082], ["Ga", 0.3333, 1.0, 0.4082], ["Ga", 0.1667, 0.1667, 0.4082], ["Ga", 0.3333, 0.5, 0.4082], ["Ga", 0.5, 0.8333, 0.4082], ["Ga", 0.5, 0.3333, 0.4082], ["Ga", 0.6667, 0.6667, 0.4082], ["Ga", 0.8333, 1.0, 0.4082], ["Ga", 0.6667, 0.1667, 0.4082], ["Ga", 0.8333, 0.5, 0.4082], ["Ga", 0.0, 0.8333, 0.4082], ["Ga", 1.0, 0.3333, 0.4082], ["N", 0.0, 0.5, 0.3953], ["N", 0.1667, 0.8333, 0.3953], ["N", 0.0, 0.0, 0.3953], ["N", 0.1667, 0.3333, 0.3953], ["N", 0.3333, 0.6667, 0.3953], ["N", 0.3333, 0.1667, 0.3953], ["N", 0.5, 0.5, 0.3953], ["N", 0.6667, 0.8333, 0.3953], ["N", 0.5, 0.0, 0.3953], ["N", 0.6667, 0.3333, 0.3953], ["N", 0.8333, 0.6667, 0.3953], ["N", 0.8333, 0.1667, 0.3953], ["Ga", 0.0, 0.5, 0.3559], ["Ga", 0.1667, 0.8333, 0.3559], ["Ga", 0.0, 0.0, 0.3559], ["Ga", 0.1667, 0.3333, 0.3559], ["Ga", 0.3333, 0.6667, 0.3559], ["Ga", 0.3333, 0.1667, 0.3559], ["Ga", 0.5, 0.5, 0.3559], ["Ga", 0.6667, 0.8333, 0.3559], ["Ga", 0.5, 0.0, 0.3559], ["Ga", 0.6667, 0.3333, 0.3559], ["Ga", 0.8333, 0.6667, 0.3559], ["Ga", 0.8333, 0.1667, 0.3559], ["N", 0.1667, 0.6667, 0.343], ["N", 0.3333, 1.0, 0.343], ["N", 0.1667, 0.1667, 0.343], ["N", 0.3333, 0.5, 0.343], ["N", 0.5, 0.8333, 0.343], ["N", 0.5, 0.3333, 0.343], ["N", 0.6667, 0.6667, 0.343], ["N", 0.8333, 1.0, 0.343], ["N", 0.6667, 0.1667, 0.343], ["N", 0.8333, 0.5, 0.343], ["N", 0.0, 0.8333, 0.343], ["N", 1.0, 0.3333, 0.343], ["H", 0.3333, 1.0, 0.3224], ["H", 0.1667, 0.1667, 0.3224], ["H", 0.3333, 0.5, 0.3224], ["H", 0.5, 0.8333, 0.3224], ["H", 0.6667, 0.6667, 0.3224], ["H", 0.6667, 0.1667, 0.3224], ["H", 0.8333, 0.5, 0.3224], ["H", 0.0, 0.8333, 0.3224], ["H", 1.0, 0.3333, 0.3224], ["Ga", 0.9934, 0.4953, 0.9982], ["Ga", 0.1751, 0.8317, 0.9988], ["Ga", 0.0014, 0.9992, 0.007], ["Ga", 0.1721, 0.3427, 0.9977], ["Ga", 0.3356, 0.6676, 0.0054], ["Ga", 0.3254, 0.1598, 0.9987], ["Ga", 0.5086, 0.4946, 0.9975], ["Ga", 0.6593, 0.8278, 0.9974], ["Ga", 0.5049, 0.0109, 0.9985], ["Ga", 0.6668, 0.3345, 0.0078], ["Ga", 0.8407, 0.6801, 0.9975], ["Ga", 0.8419, 0.1635, 0.9978], ["N", 0.1635, 0.6593, 0.013], ["N", 0.3356, 0.0006, 0.0129], ["N", 0.1657, 0.1725, 0.0131], ["N", 0.3442, 0.5035, 0.0125], ["N", 0.4996, 0.84, 0.0127], ["N", 0.4936, 0.324, 0.0139], ["N", 0.6686, 0.6668, 0.0118], ["N", 0.8292, 0.9921, 0.013], ["N", 0.6776, 0.1704, 0.0131], ["N", 0.8327, 0.5076, 0.0128], ["N", 0.0107, 0.8361, 0.0137], ["N", 0.0021, 0.3337, 0.0121], ["Ga", 0.1651, 0.6656, 0.0524], ["Ga", 0.3337, 0.0002, 0.0517], ["Ga", 0.1683, 0.1695, 0.0525], ["Ga", 0.335, 0.4992, 0.0521], ["Ga", 0.5013, 0.8356, 0.0522], ["Ga", 0.4971, 0.3322, 0.0529], ["Ga", 0.6669, 0.6667, 0.051], ["Ga", 0.8308, 0.9988, 0.0524], ["Ga", 0.6682, 0.1651, 0.0526], ["Ga", 0.8355, 0.5035, 0.0525], ["Ga", 0.0014, 0.8319, 0.0528], ["Ga", 0.0004, 0.3333, 0.0512], ["N", 0.0, 0.5, 0.0652], ["N", 0.1667, 0.8333, 0.0652], ["N", 0.0, 0.0, 0.0652], ["N", 0.1667, 0.3333, 0.0652], ["N", 0.3333, 0.6667, 0.0652], ["N", 0.3333, 0.1667, 0.0652], ["N", 0.5, 0.5, 0.0652], ["N", 0.6667, 0.8333, 0.0652], ["N", 0.5, 0.0, 0.0652], ["N", 0.6667, 0.3333, 0.0652], ["N", 0.8333, 0.6667, 0.0652], ["N", 0.8333, 0.1667, 0.0652], ["Ga", 0.0, 0.5, 0.1046], ["Ga", 0.1667, 0.8333, 0.1046], ["Ga", 0.0, 0.0, 0.1046], ["Ga", 0.1667, 0.3333, 0.1046], ["Ga", 0.3333, 0.6667, 0.1046], ["Ga", 0.3333, 0.1667, 0.1046], ["Ga", 0.5, 0.5, 0.1046], ["Ga", 0.6667, 0.8333, 0.1046], ["Ga", 0.5, 0.0, 0.1046], ["Ga", 0.6667, 0.3333, 0.1046], ["Ga", 0.8333, 0.6667, 0.1046], ["Ga", 0.8333, 0.1667, 0.1046], ["N", 0.1667, 0.6667, 0.1175], ["N", 0.3333, 1.0, 0.1175], ["N", 0.1667, 0.1667, 0.1175], ["N", 0.3333, 0.5, 0.1175], ["N", 0.5, 0.8333, 0.1175], ["N", 0.5, 0.3333, 0.1175], ["N", 0.6667, 0.6667, 0.1175], ["N", 0.8333, 1.0, 0.1175], ["N", 0.6667, 0.1667, 0.1175], ["N", 0.8333, 0.5, 0.1175], ["N", 0.0, 0.8333, 0.1175], ["N", 1.0, 0.3333, 0.1175], ["Ga", 0.1667, 0.6667, 0.1569], ["Ga", 0.3333, 1.0, 0.1569], ["Ga", 0.1667, 0.1667, 0.1569], ["Ga", 0.3333, 0.5, 0.1569], ["Ga", 0.5, 0.8333, 0.1569], ["Ga", 0.5, 0.3333, 0.1569], ["Ga", 0.6667, 0.6667, 0.1569], ["Ga", 0.8333, 1.0, 0.1569], ["Ga", 0.6667, 0.1667, 0.1569], ["Ga", 0.8333, 0.5, 0.1569], ["Ga", 0.0, 0.8333, 0.1569], ["Ga", 1.0, 0.3333, 0.1569], ["N", 0.0, 0.5, 0.1698], ["N", 0.1667, 0.8333, 0.1698], ["N", 0.0, 0.0, 0.1698], ["N", 0.1667, 0.3333, 0.1698], ["N", 0.3333, 0.6667, 0.1698], ["N", 0.3333, 0.1667, 0.1698], ["N", 0.5, 0.5, 0.1698], ["N", 0.6667, 0.8333, 0.1698], ["N", 0.5, 0.0, 0.1698], ["N", 0.6667, 0.3333, 0.1698], ["N", 0.8333, 0.6667, 0.1698], ["N", 0.8333, 0.1667, 0.1698], ["Ga", 0.0, 0.5, 0.2092], ["Ga", 0.1667, 0.8333, 0.2092], ["Ga", 0.0, 0.0, 0.2092], ["Ga", 0.1667, 0.3333, 0.2092], ["Ga", 0.3333, 0.6667, 0.2092], ["Ga", 0.3333, 0.1667, 0.2092], ["Ga", 0.5, 0.5, 0.2092], ["Ga", 0.6667, 0.8333, 0.2092], ["Ga", 0.5, 0.0, 0.2092], ["Ga", 0.6667, 0.3333, 0.2092], ["Ga", 0.8333, 0.6667, 0.2092], ["Ga", 0.8333, 0.1667, 0.2092], ["N", 0.1667, 0.6667, 0.2221], ["N", 0.3333, 1.0, 0.2221], ["N", 0.1667, 0.1667, 0.2221], ["N", 0.3333, 0.5, 0.2221], ["N", 0.5, 0.8333, 0.2221], ["N", 0.5, 0.3333, 0.2221], ["N", 0.6667, 0.6667, 0.2221], ["N", 0.8333, 1.0, 0.2221], ["N", 0.6667, 0.1667, 0.2221], ["N", 0.8333, 0.5, 0.2221], ["N", 0.0, 0.8333, 0.2221], ["N", 1.0, 0.3333, 0.2221], ["H", 0.3333, 1.0, 0.2427], ["H", 0.1667, 0.1667, 0.2427], ["H", 0.3333, 0.5, 0.2427], ["H", 0.5, 0.8333, 0.2427], ["H", 0.6667, 0.6667, 0.2427], ["H", 0.6667, 0.1667, 0.2427], ["H", 0.8333, 0.5, 0.2427], ["H", 0.0, 0.8333, 0.2427], ["H", 1.0, 0.3333, 0.2427], ["Y", 0.3293, 0.3215, 0.9359], ["Y", 0.5937, 0.9171, 0.8116], ["O", 0.7961, 0.242, 0.6559], ["O", 0.1238, 0.5435, 0.6527], ["Sr", 0.9846, 0.9868, 0.9349], ["Y", 0.4715, 0.865, 0.7522], ["O", 0.7605, 0.545, 0.6635], ["O", 0.6875, 0.0125, 0.8523], ["Sr", 0.5676, 0.1067, 0.8787], ["Sr", 0.6551, 0.6676, 0.6331], ["Sr", 0.538, 0.4429, 0.6907], ["O", 0.6819, 0.9465, 0.7719], ["Y", 0.8885, 0.798, 0.835], ["Sr", 0.3828, 0.5728, 0.8278], ["Sr", 0.377, 0.0597, 0.6968], ["O", 0.1471, 0.6669, 0.7071], ["O", 0.4497, 0.2366, 0.6616], ["O", 0.8599, 0.7382, 0.6023], ["Sr", 0.9887, 0.9986, 0.6259], ["O", 0.3731, 0.2055, 0.7867], ["O", 0.7746, 0.8977, 0.6547], ["O", 0.2034, 0.8103, 0.9636], ["O", 0.656, 0.3261, 0.8494], ["O", 0.1339, 0.8937, 0.913], ["Sr", 0.3181, 0.6503, 0.6202], ["O", 0.7394, 0.6675, 0.8694], ["O", 0.6413, 0.7548, 0.8266], ["O", 0.8536, 0.0075, 0.7146], ["Y", 0.0115, 0.6721, 0.9361], ["O", 0.7629, 0.2037, 0.9116], ["O", 0.5333, 0.0704, 0.9635], ["Y", 0.2395, 0.1332, 0.7517], ["Sr", 0.8446, 0.5815, 0.7722], ["O", 0.9208, 0.4508, 0.6025], ["O", 0.1019, 0.5874, 0.9071], ["O", 0.2083, 0.7902, 0.6016], ["O", 0.0023, 0.2968, 0.8331], ["O", 0.9986, 0.0088, 0.8496], ["Y", 0.9944, 0.3277, 0.6307], ["Sr", 0.9008, 0.8297, 0.6877], ["Y", 0.6414, 0.8059, 0.8703], ["Sr", 0.8686, 0.904, 0.7564], ["Sr", 0.6703, 0.3284, 0.9398], ["O", 0.4121, 0.7011, 0.8678], ["O", 0.879, 0.706, 0.7319], ["O", 0.9484, 0.4812, 0.963], ["Sr", 0.3185, 0.3268, 0.6325], ["O", 0.1343, 0.9958, 0.7173], ["O", 0.2047, 0.3863, 0.9624], ["Y", 0.3344, 0.9982, 0.9367], ["Sr", 0.3163, 0.9931, 0.6319], ["O", 0.7573, 0.3345, 0.7694], ["O", 0.5821, 0.0673, 0.7285], ["Sr", 0.9961, 0.6692, 0.6315], ["O", 0.1215, 0.2047, 0.912], ["O", 0.9621, 0.8245, 0.7933], ["O", 0.4214, 0.5565, 0.6622], ["Sr", 0.676, 0.6611, 0.9329], ["Y", 0.3205, 0.6694, 0.6832], ["Sr", 0.5354, 0.4354, 0.8765], ["Sr", 0.193, 0.8197, 0.8017], ["O", 0.4347, 0.2111, 0.9122], ["O", 0.8854, 0.7503, 0.9632], ["O", 0.5592, 0.1002, 0.8015], ["O", 0.4461, 0.5124, 0.9127], ["O", 0.5281, 0.0832, 0.6016], ["Y", 0.4535, 0.1985, 0.8256], ["Sr", 0.1755, 0.5247, 0.7458], ["O", 0.8591, 0.1308, 0.9625], ["O", 0.35, 0.3144, 0.843], ["O", 0.5728, 0.7846, 0.6007], ["O", 0.0151, 0.3483, 0.7173], ["Y", 0.1069, 0.7906, 0.7336], ["Sr", 0.8456, 0.1796, 0.7474], ["O", 0.2457, 0.1212, 0.6017], ["O", 0.3901, 0.7576, 0.7951], ["O", 0.8013, 0.5413, 0.918], ["Sr", 0.6879, 0.0131, 0.6871], ["O", 0.0793, 0.648, 0.767], ["Sr", 0.0711, 0.1845, 0.6976], ["O", 0.189, 0.4098, 0.6016], ["Sr", 0.8729, 0.5265, 0.8737], ["O", 0.406, 0.6949, 0.7249], ["O", 0.0694, 0.165, 0.7649], ["O", 0.3134, 0.9532, 0.7545], ["Sr", 0.3461, 0.656, 0.9173], ["O", 0.084, 0.2155, 0.6507], ["Sr", 0.0053, 0.34, 0.9326], ["Sr", 0.6598, 0.3322, 0.6327], ["Y", 0.6649, 0.0014, 0.9359], ["O", 0.0278, 0.7096, 0.8433], ["Sr", 0.9338, 0.4648, 0.6884], ["O", 0.3426, 0.0171, 0.8509], ["O", 0.5355, 0.4499, 0.9636], ["O", 0.2727, 0.1292, 0.9634], ["O", 0.7595, 0.9093, 0.9092], ["Sr", 0.7978, 0.2828, 0.816], ["Sr", 0.2074, 0.0967, 0.8777], ["Sr", 0.9186, 0.1515, 0.8726], ["O", 0.4314, 0.875, 0.6636], ["Sr", 0.23, 0.7863, 0.8731], ["O", 0.0856, 0.892, 0.6541], ["Sr", 0.6603, 0.9991, 0.6266], ["Sr", 0.1181, 0.1877, 0.8142], ["O", 0.8746, 0.1411, 0.6016], ["Y", 0.5404, 0.1872, 0.7604], ["O", 0.4529, 0.916, 0.9135], ["O", 0.6134, 0.8111, 0.9622], ["O", 0.4332, 0.2582, 0.7282], ["O", 0.5288, 0.4612, 0.6031]]}, "definitions": "The barrier for holes is the channel's valence edge less the insulator's, and that for electrons is the insulator's conduction edge less the channel's. By our own rule, the glass's valence edge passes over one filled level for every 20 anions, which in oxides usually puts it 0.2 to 0.7 eV under the highest, and with nitrogen can put it further. Its conduction edge passes over up to as many empty levels that are spread over fewer than ten atoms.", "run_times": ["r²SCAN and HSE06 on the channel's crystal (4 atoms): 11 s on 16 vCPUs (Intel Xeon).", "melt, quench and vibrations of the glass with PET-MAD, 6 runs (101 atoms): 1,297 to 1,345 s each on 4 vCPUs (AMD EPYC).", "r²SCAN relaxation of the glass in the DFT code, 6 runs (101 atoms): 209 to 614 s each on 16 vCPUs (AMD EPYC, Intel Xeon).", "levels of the glass in the DFT code, once with HSE06 and twice with dielectric-dependent PBE0, 6 runs (101 atoms): 263 to 509 s each on 16 vCPUs (AMD EPYC, Intel Xeon).", "melt and quench of the insulator on the channel with PET-MAD, 10 runs (278 atoms): 696 to 3,234 s each on 16 vCPUs (AMD EPYC, Intel Xeon).", "r²SCAN relaxation of the stack in the DFT code, 10 runs (368 atoms): 458 to 1,152 s each on 16 vCPUs (Intel Xeon)."]}